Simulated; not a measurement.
{"formula": "CdCON2H4Cl2", "space_group": "P-1", "property": "infrared spectrum", "method": {"name": "r²SCAN+rVV10, from the harmonic vibrations at Γ and the Born charges, with the response to a field in r²SCAN", "program": "dft", "known_error": "In our tests of r²SCAN on 200 measured infrared and Raman lines of 41 crystals, half of the frequencies were within 1.6% and nine in ten within 7%, soft ones worst, but no intensity was compared with a measurement."}, "notes": ["By symmetry, the optical modes are 33Ag, seen in Raman spectra alone; and 30Au, seen in infrared spectra alone.", "Only a few kinds of bond are examined in naming a mode's motion, so it may also stretch others.", "The lines are at their harmonic, transverse frequencies. Stability away from Γ wasn't calculated. Intensities are areas, averaged over directions and for a mole of the formula as it's written. A relative one has the largest as 100, and is null where symmetry forbids the line. Only the main shares of the kinetic energy are given.", "Harmonic stretches of bonds to H lie several per cent above the real ones.", "The remaining notes are on the crystal's structure and ground state.", "The gap in r²SCAN+rVV10 is typically 20 to 30% too narrow, by our tests."], "structure": {"cell": {"a": 3.739, "b": 8.072, "c": 9.648, "alpha": 76.63, "beta": 85.81, "gamma": 83.45}, "sites": [["Cd", "2i", 0.2633, 0.3823, 0.1828], ["C", "2i", 0.3221, 0.9713, 0.3135], ["O", "2i", 0.2145, 0.1228, 0.3245], ["N", "2i", 0.2288, 0.8386, 0.4151], ["N", "2i", 0.4802, 0.0613, 0.8011], ["H", "2i", 0.0828, 0.8579, 0.5041], ["H", "2i", 0.3343, 0.7182, 0.4134], ["H", "2i", 0.3727, 0.182, 0.801], ["H", "2i", 0.3698, 0.964, 0.8697], ["Cl", "2i", 0.19, 0.695, 0.9894], ["Cl", "2i", 0.2933, 0.5015, 0.6816]], "relaxed_in": "r²SCAN+rVV10", "starting_structure": "a measured one from the Crystallography Open Database"}, "values": {"infrared_active_lines": 30, "strongest_line_cm-1": 3427, "its_intensity_km_per_mol": 1021, "total_intensity_km_per_mol": 5821, "highest_polar_longitudinal_frequency_cm-1": 3635, "lines": [{"frequency_cm-1": 47, "symmetry": "Ag", "relative_intensity": null, "raman_active": true, "kinetic_energy": "Cd 69%, Cl 27%"}, {"frequency_cm-1": 54, "symmetry": "Ag", "relative_intensity": null, "raman_active": true, "kinetic_energy": "Cd 58%, Cl 18%, N 16%"}, {"frequency_cm-1": 55, "symmetry": "Au", "relative_intensity": 0, "raman_active": false, "kinetic_energy": "N 44%, Cd 20%", "motion": "shifts CH₄ON₂ groups"}, {"frequency_cm-1": 64, "symmetry": "Ag", "relative_intensity": null, "raman_active": true, "kinetic_energy": "N 62%, Cd 16%"}, {"frequency_cm-1": 82, "symmetry": "Au", "relative_intensity": 0, "raman_active": false, "kinetic_energy": "N 28%, Cl 27%, O 21%"}, {"frequency_cm-1": 90, "symmetry": "Ag", "relative_intensity": null, "raman_active": true, "kinetic_energy": "Cd 64%"}, {"frequency_cm-1": 103, "symmetry": "Au", "relative_intensity": 3, "raman_active": false, "kinetic_energy": "O 44%, N 33%", "motion": "turns CH₄ON₂ groups"}, {"frequency_cm-1": 103, "symmetry": "Ag", "relative_intensity": null, "raman_active": true, "kinetic_energy": "Cl 56%, O 28%"}, {"frequency_cm-1": 107, "symmetry": "Ag", "relative_intensity": null, "raman_active": true, "kinetic_energy": "O 36%, Cl 35%, N 16%"}, {"frequency_cm-1": 119, "symmetry": "Au", "relative_intensity": 2, "raman_active": false, "kinetic_energy": "Cl 66%, N 21%"}, {"frequency_cm-1": 121, "symmetry": "Au", "relative_intensity": 3, "raman_active": false, "kinetic_energy": "Cl 55%, Cd 27%"}, {"frequency_cm-1": 129, "symmetry": "Ag", "relative_intensity": null, "raman_active": true, "kinetic_energy": "Cl 71%, N 17%"}, {"frequency_cm-1": 134, "symmetry": "Au", "relative_intensity": 0, "raman_active": false, "kinetic_energy": "N 50%, Cl 27%", "motion": "turns CH₄ON₂ groups"}, {"frequency_cm-1": 136, "symmetry": "Ag", "relative_intensity": null, "raman_active": true, "kinetic_energy": "N 55%, Cl 17%"}, {"frequency_cm-1": 143, "symmetry": "Ag", "relative_intensity": null, "raman_active": true, "kinetic_energy": "N 53%, Cl 27%"}, {"frequency_cm-1": 154, "symmetry": "Au", "relative_intensity": 3, "raman_active": false, "kinetic_energy": "Cl 78%"}, {"frequency_cm-1": 158, "symmetry": "Ag", "relative_intensity": null, "raman_active": true, "kinetic_energy": "N 33%, O 27%, Cl 21%", "motion": "shifts CH₄ON₂ groups"}, {"frequency_cm-1": 181, "symmetry": "Au", "relative_intensity": 12, "raman_active": false, "kinetic_energy": "Cl 64%, Cd 26%"}, {"frequency_cm-1": 185, "symmetry": "Ag", "relative_intensity": null, "raman_active": true, "kinetic_energy": "Cl 66%"}, {"frequency_cm-1": 188, "symmetry": "Au", "relative_intensity": 3, "raman_active": false, "kinetic_energy": "N 46%, Cl 18%"}, {"frequency_cm-1": 194, "symmetry": "Ag", "relative_intensity": null, "raman_active": true, "kinetic_energy": "Cl 76%, Cd 18%"}, {"frequency_cm-1": 206, "symmetry": "Ag", "relative_intensity": null, "raman_active": true, "kinetic_energy": "Cl 82%, Cd 16%"}, {"frequency_cm-1": 207, "symmetry": "Au", "relative_intensity": 10, "raman_active": false, "kinetic_energy": "Cl 68%, Cd 26%"}, {"frequency_cm-1": 216, "symmetry": "Au", "relative_intensity": 7, "raman_active": false, "kinetic_energy": "Cl 56%, Cd 19%"}, {"frequency_cm-1": 229, "symmetry": "Ag", "relative_intensity": null, "raman_active": true, "kinetic_energy": "Cl 69%, Cd 17%"}, {"frequency_cm-1": 250, "symmetry": "Au", "relative_intensity": 3, "raman_active": false, "kinetic_energy": "Cl 42%, N 22%, O 21%"}, {"frequency_cm-1": 272, "symmetry": "Ag", "relative_intensity": null, "raman_active": true, "kinetic_energy": "N 31%, O 28%, Cl 17%"}, {"frequency_cm-1": 372, "symmetry": "Au", "relative_intensity": 41, "raman_active": false, "kinetic_energy": "H 81%, N 18%", "motion": "bends CH₄ON₂ groups"}, {"frequency_cm-1": 448, "symmetry": "Ag", "relative_intensity": null, "raman_active": true, "kinetic_energy": "H 89%", "motion": "bends CH₄ON₂ groups"}, {"frequency_cm-1": 454, "symmetry": "Au", "relative_intensity": 18, "raman_active": false, "kinetic_energy": "H 89%", "motion": "bends CH₄ON₂ groups"}, {"frequency_cm-1": 469, "symmetry": "Ag", "relative_intensity": null, "raman_active": true, "kinetic_energy": "H 83%", "motion": "bends CH₄ON₂ groups"}, {"frequency_cm-1": 498, "symmetry": "Ag", "relative_intensity": null, "raman_active": true, "kinetic_energy": "H 96%", "motion": "bends CH₄ON₂ groups"}, {"frequency_cm-1": 527, "symmetry": "Au", "relative_intensity": 11, "raman_active": false, "kinetic_energy": "H 95%", "motion": "bends CH₄ON₂ groups"}, {"frequency_cm-1": 537, "symmetry": "Ag", "relative_intensity": null, "raman_active": true, "kinetic_energy": "H 38%, N 38%", "motion": "bends CH₄ON₂ groups"}, {"frequency_cm-1": 546, "symmetry": "Au", "relative_intensity": 4, "raman_active": false, "kinetic_energy": "H 39%, N 36%, O 15%", "motion": "bends CH₄ON₂ groups"}, {"frequency_cm-1": 617, "symmetry": "Ag", "relative_intensity": null, "raman_active": true, "kinetic_energy": "O 46%, N 27%, H 20%", "motion": "bends CH₄ON₂ groups"}, {"frequency_cm-1": 620, "symmetry": "Au", "relative_intensity": 4, "raman_active": false, "kinetic_energy": "O 46%, N 28%, H 18%", "motion": "bends CH₄ON₂ groups"}, {"frequency_cm-1": 704, "symmetry": "Ag", "relative_intensity": null, "raman_active": true, "kinetic_energy": "H 97%", "motion": "bends CH₄ON₂ groups"}, {"frequency_cm-1": 730, "symmetry": "Au", "relative_intensity": 3, "raman_active": false, "kinetic_energy": "H 92%", "motion": "bends CH₄ON₂ groups"}, {"frequency_cm-1": 758, "symmetry": "Au", "relative_intensity": 0, "raman_active": false, "kinetic_energy": "C 75%", "motion": "bends CH₄ON₂ groups"}, {"frequency_cm-1": 759, "symmetry": "Ag", "relative_intensity": null, "raman_active": true, "kinetic_energy": "C 77%", "motion": "bends CH₄ON₂ groups"}, {"frequency_cm-1": 1036, "symmetry": "Au", "relative_intensity": 1, "raman_active": false, "kinetic_energy": "N 61%, O 19%, H 19%", "motion": "stretches C–N symmetrically"}, {"frequency_cm-1": 1038, "symmetry": "Ag", "relative_intensity": null, "raman_active": true, "kinetic_energy": "N 60%, O 21%, H 17%", "motion": "stretches C–N symmetrically"}, {"frequency_cm-1": 1066, "symmetry": "Au", "relative_intensity": 0, "raman_active": false, "kinetic_energy": "H 72%, N 25%", "motion": "bends CH₄ON₂ groups"}, {"frequency_cm-1": 1072, "symmetry": "Ag", "relative_intensity": null, "raman_active": true, "kinetic_energy": "H 73%, N 24%", "motion": "bends CH₄ON₂ groups"}, {"frequency_cm-1": 1152, "symmetry": "Au", "relative_intensity": 8, "raman_active": false, "kinetic_energy": "H 56%, O 24%, N 19%", "motion": "bends CH₄ON₂ groups"}, {"frequency_cm-1": 1162, "symmetry": "Ag", "relative_intensity": null, "raman_active": true, "kinetic_energy": "H 58%, O 23%, N 18%", "motion": "bends CH₄ON₂ groups"}, {"frequency_cm-1": 1499, "symmetry": "Au", "relative_intensity": 20, "raman_active": false, "kinetic_energy": "C 52%, H 40%"}, {"frequency_cm-1": 1522, "symmetry": "Ag", "relative_intensity": null, "raman_active": true, "kinetic_energy": "C 50%, H 41%"}, {"frequency_cm-1": 1583, "symmetry": "Ag", "relative_intensity": null, "raman_active": true, "kinetic_energy": "C 59%, H 23%", "motion": "stretches C–O"}, {"frequency_cm-1": 1604, "symmetry": "Au", "relative_intensity": 44, "raman_active": false, "kinetic_energy": "H 51%, C 37%", "motion": "bends CH₄ON₂ groups"}, {"frequency_cm-1": 1641, "symmetry": "Au", "relative_intensity": 47, "raman_active": false, "kinetic_energy": "H 62%, N 22%, C 16%", "motion": "bends CH₄ON₂ groups"}, {"frequency_cm-1": 1655, "symmetry": "Ag", "relative_intensity": null, "raman_active": true, "kinetic_energy": "H 57%, N 24%, C 18%", "motion": "bends CH₄ON₂ groups"}, {"frequency_cm-1": 1674, "symmetry": "Ag", "relative_intensity": null, "raman_active": true, "kinetic_energy": "H 73%", "motion": "bends CH₄ON₂ groups"}, {"frequency_cm-1": 1690, "symmetry": "Au", "relative_intensity": 79, "raman_active": false, "kinetic_energy": "H 42%, C 34%, N 17%"}, {"frequency_cm-1": 3404, "symmetry": "Ag", "relative_intensity": null, "raman_active": true, "kinetic_energy": "H 95%", "motion": "stretches N–H"}, {"frequency_cm-1": 3427, "symmetry": "Au", "relative_intensity": 100, "raman_active": false, "kinetic_energy": "H 95%", "motion": "stretches N–H"}, {"frequency_cm-1": 3504, "symmetry": "Ag", "relative_intensity": null, "raman_active": true, "kinetic_energy": "H 96%", "motion": "stretches N–H symmetrically"}, {"frequency_cm-1": 3505, "symmetry": "Au", "relative_intensity": 10, "raman_active": false, "kinetic_energy": "H 96%", "motion": "stretches N–H symmetrically"}, {"frequency_cm-1": 3593, "symmetry": "Au", "relative_intensity": 59, "raman_active": false, "kinetic_energy": "H 91%", "motion": "stretches N–H antisymmetrically"}, {"frequency_cm-1": 3598, "symmetry": "Ag", "relative_intensity": null, "raman_active": true, "kinetic_energy": "H 91%", "motion": "stretches N–H antisymmetrically"}, {"frequency_cm-1": 3620, "symmetry": "Ag", "relative_intensity": null, "raman_active": true, "kinetic_energy": "H 90%", "motion": "stretches N–H antisymmetrically"}, {"frequency_cm-1": 3621, "symmetry": "Au", "relative_intensity": 74, "raman_active": false, "kinetic_energy": "H 90%", "motion": "stretches N–H antisymmetrically"}]}, "ground_state": {"method": "r²SCAN+rVV10", "program": "dft", "energy_above_hull_meV_per_atom": 11, "magnetic_order": "none"}, "notes_on_the_results": {"notes": ["The Born charges, as means over directions and each element's atoms, are 2.30 for Cd, 1.92 for C, −1.53 for O, −1.11 for N, 0.45 for H and −1.15 for Cl. A line's dipole needn't follow from the mean Born charges, since their principal values run from 0.41 to 2.85 for C, from −2.69 to −0.63 for O, from −1.91 to −0.66 for N, from 0.18 to 1.01 for H and from −1.39 to −0.79 for Cl."]}, "run_times": {"this_property": ["r²SCAN+rVV10 finite-difference Γ-point phonons with their ground state (22 atoms, 36 k-points): 3.9 min on 16 vCPUs (AMD EPYC).", "r²SCAN DFPT permittivity and Born charges with their ground state (22 atoms, 36 k-points, further k-points of its own for the field's response): 31 s on 16 vCPUs (AMD EPYC).", "Together these used 71 vCPU-minutes."]}}